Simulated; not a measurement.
{"formula": "Cs2NaLiTe2", "space_group": "P-4m2", "property": "relaxed structure and formation energy", "method": {"name": "r²SCAN+rVV10", "program": "dft"}, "notes": ["A learned potential took the relaxation's first steps, and DFT finished it. No distortion of lower symmetry was looked for, except any that an order of spins or orbitals brings, so the crystal may be unstable against one.", "The values with spin–orbit coupling rest on a further run, with no atom moved. All the others leave it out.", "The hull is built from a list of measured and predicted phases of these elements, in the same method. Most of those were relaxed by a learned potential and then loosely by DFT, which in a few left the potential's cell as it was.", "The formation energy is relative to bcc Cs, bcc Na, bcc Li and trigonal Te.", "Our list of phases has no other structure of this formula, so none was compared.", "The gap in r²SCAN+rVV10 is typically 20 to 30% too narrow, by our tests.", "With spin–orbit coupling a gap in r²SCAN+rVV10 is usually too narrow, so it needn't be nearer the real one than the gap without."], "structure": {"cell": {"a": 5.172, "c": 8.36}, "sites": [["Cs", "2g", 0, 0.5, 0.343], ["Na", "1a", 0, 0, 0], ["Li", "1b", 0.5, 0.5, 0], ["Te", "2g", 0, 0.5, 0.8107]], "relaxed_in": "r²SCAN+rVV10", "before_relaxation": {"source": "a calculated one from the Open Quantum Materials Database", "space_group": "P-4m2", "cell": {"a": 5.205, "c": 8.517}, "sites": [["Cs", "2g", 0, 0.5, 0.3416], ["Na", "1a", 0, 0, 0], ["Li", "1b", 0.5, 0.5, 0], ["Te", "2g", 0, 0.5, 0.8099]]}}, "values": {"formation_energy_eV_per_atom": -1.24, "energy_above_hull_meV_per_atom": 16, "cohesive_energy_eV_per_atom": 2.79, "band_gap_eV": 2.69, "gap_is_direct": false, "least_direct_gap_eV": 2.78, "density_g_per_cm3": 4.09, "volume_Å3_per_atom": 37.27, "magnetic_order": "none", "formation_energy_with_spin_orbit_eV_per_atom": -1.235, "band_gap_with_spin_orbit_eV": 2.44, "least_direct_gap_with_spin_orbit_eV": 2.55, "dimensions_of_bonding": 3, "is_polar": false, "nearest_neighbours_Å": {"Li–Te": 3.03, "Na–Te": 3.03, "Cs–Na": 3.86}, "neighbours": {"Cs": "2 Na at 3.86 Å, 2 Li at 3.86 Å, 5 Te (4 at 3.88 and 1 at 3.91 Å) and 4 Cs at 4.50 Å [1 more Te at 4.45 Å]", "Na": "4 Te at 3.03 Å, 4 Li at 3.66 Å and 4 Cs at 3.86 Å [NaTe₄ tetrahedron, angles 106 to 117°]", "Li": "4 Te at 3.03 Å, 4 Na at 3.66 Å and 4 Cs at 3.86 Å [LiTe₄ tetrahedron, angles 106 to 117°]", "Te": "2 Na at 3.03 Å, 2 Li at 3.03 Å and 5 Cs (4 at 3.88 and 1 at 3.91 Å)"}, "lowest_mixture_of_other_formulas": [{"formula": "CsLiTe", "space_group": "P4/nmm", "share_of_atoms": 0.5, "formation_energy_eV_per_atom": -1.271, "structure_is_by_analogy": true}, {"formula": "CsNaTe", "space_group": "P4/nmm", "share_of_atoms": 0.5, "formation_energy_eV_per_atom": -1.241, "structure_is_from": "the Materials Project"}], "energy_above_that_mixture_meV_per_atom": 16}, "notes_on_the_results": {"notes": ["Through its 4 Te, Na shares edges with 4 Li, and corners with 4 Na (Na–Te–Na 117°). Through its 4 Te, Li shares edges with 4 Na, and corners with 4 Li (Li–Te–Li 117°). That count leaves out Cs.", "No moments survive from a start with parallel spins.", "The band gap is indirect, from Z to Γ. The least direct gap lies at Γ."], "on_the_method": {"known_error": "On compounds with a large volume per atom in our tests, it missed measured formation enthalpies by 0.06 eV per atom and volumes by 1.7% on average. Its competing phases and elements may have used any of our builds. Put on one zero, their energies agreed within 0.13 meV per atom in nine of ten, but about one magnetic run in fifty ended in another state."}}, "run_times": {"relaxation_and_ground_state": ["The learned potential PET-MAD, first guess at the structure, which DFT may not use (6 atoms): 15 s on 4 vCPUs (AMD EPYC).", "r²SCAN+rVV10 single point, 2 runs (6 atoms): 8 s (36 k-points) and 21 s (75 k-points, spin-polarised) on 4 vCPUs (Intel Xeon).", "r²SCAN+rVV10 relaxation, 2 runs (6 atoms): 15 s (150 k-points, 2 steps) and 19 s (75 k-points, 7 steps) on 4 vCPUs (Intel Xeon).", "r²SCAN+rVV10 single point with band energies, 2 runs (6 atoms, 75 k-points): 10 s (bands at 6 k-points) and 13 s (bands at 40 k-points) on 4 vCPUs (Intel Xeon).", "r²SCAN+rVV10+SOC single point with band energies (6 atoms, 36 k-points, bands at 11 k-points): 18 s on 4 vCPUs (Intel Xeon).", "r²SCAN+rVV10+SOC single point with band energies (6 atoms, 36 k-points, with a search for the band edges over many further k-points): 7 s on 16 vCPUs (Intel Xeon).", "Together these used 9.8 vCPU-minutes."]}}